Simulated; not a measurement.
{"formula": "BaInAlF6", "space_group": "P3m1", "property": "lattice thermal conductivity", "of": {"temperature_K": 600}, "method": {"name": "the phonons' Boltzmann equation with three-phonon, four-phonon and isotope scattering, and wave-like tunnelling between branches, on forces from r²SCAN", "program": "The DFT code, phono3py 4.13 and FourPhonon 1.3, with our own scripts for the force constants", "known_error": "In our tests near 300 K, some in PBEsol, crystals that were too anharmonic for this method or had imaginary modes came out at 0.3 to 4 times the measured value."}, "notes": ["The crystal is taken as perfectly ordered, and any mixing of its elements on one kind of site, as in a solid solution, would usually lower the conductivity, and greatly if their masses differ widely.", "An element's sites are numbered in the order in which the structure lists them.", "Wavevectors q are in the reciprocal axes of the conventional cell.", "The remaining notes are on the crystal's structure and ground state.", "The gap of a halide in r²SCAN is typically 25 to 35% too narrow, by our tests."], "caution": "Some of these results are doubtful; see the notes after them.", "structure": {"cell": {"a": 5.639, "c": 4.739}, "sites": [["Ba", "1a", 0, 0, 0], ["In", "1b", "1/3", "2/3", 0.4555], ["Al", "1c", "2/3", "1/3", 0.6624], ["F", "3d", 0.514, 0.486, 0.8815], ["F", "3d", 0.8236, 0.1764, 0.4579]], "relaxed_in": "r²SCAN", "starting_structure": "a calculated one from the Alexandria database"}, "values": {"conductivity_W_per_m_K": null}, "ground_state": {"method": "r²SCAN", "program": "dft", "energy_above_hull_meV_per_atom": 50, "magnetic_order": "none"}, "notes_on_the_results": {"notes": ["The conductivity isn't settled, since at 600 K the calculated widths of its phonons are on average 18.4% of their frequencies, counting none as over 100%, and we trust this perturbation theory only up to 8%. Without four-phonon scattering, whose calculated rates are unsure once they are so high, the mean width would be 8.3%. The fitted force constants give no imaginary phonon.", "The solution itself came to 0.67 W/(m K), as a mean over directions. That and the figures below may be far off, and count as no values. In our tests, crystals that were too anharmonic mostly came out at 0.4 to 0.9 times their measured conductivities, but CuI at 4 times. The force constants were fitted to the forces in 158 randomly displaced supercells, with Born charges found by perturbation theory with r²SCAN.", "By direction, the solution came to 0.70 W/(m K) in the plane of a and b, and 0.61 along c.", "The heat capacity is 2.73 MJ/(m³ K). In displacements as large as classical thermal motion's, the cubic forces are 25% of the harmonic ones. The strongest bonds set that figure, which says little of a loosely held atom. Over all the modes, most of which carry little heat, the phonons' widths are on average 18.4% of their frequencies, and would be 8.3% without four-phonon scattering. Four-phonon collisions make 38% of the scattering of those that carry the heat.", "Half of the heat is carried by phonons below 69 cm⁻¹, and nine tenths below 405, in a spectrum that reaches 646 and whose widest gap runs from 417 to 526. Half is carried by free paths of over 0.55 nm, in modes that hold 4.5% of the heat capacity. Half is carried by phonons that are faster than 1.6 km/s, and half by those that live longer than 0.42 ps. These medians follow whichever modes still carry the heat, so more scattering can raise them.", "By frequency, in steps of 100 cm⁻¹ from zero, the shares of the heat are 58, 11, 3, 15, 4 and 4%, with 4% above 600. By branch, counted from the lowest at each wavevector, the first 6 carry 14, 16, 20, 2, 3 and 1%, and the other 21 together 43%.", "These are the 8 modes with the largest shares of the heat on this mesh of 891 wavevectors, each with its number of equivalent wavevectors, its frequency, speed and lifetime, and their joint share: branch 3 at q = (1/9, 0, 0), ×6, 32 cm⁻¹, 4.0 km/s, 2.1 ps, 5.3%; branch 1 at q = (1/9, 0, 0), ×6, 15 cm⁻¹, 1.9 km/s, 4.2 ps, 2.5%; branch 3 at q = (1/9, 0, 1/11), ×6, 38 cm⁻¹, 3.7 km/s, 1.4 ps, 2.4%; branch 3 at q = (0, 0, 1/11), ×2, 23 cm⁻¹, 3.6 km/s, 4.0 ps, 2.3%; branch 2 at q = (1/9, 0, 0), ×6, 15 cm⁻¹, 2.0 km/s, 3.7 ps, 2.3%; branch 3 at q = (0, 1/9, 1/11), ×6, 38 cm⁻¹, 3.6 km/s, 1.1 ps, 1.8%; branch 1 at q = (0, 1/9, 1/11), ×6, 19 cm⁻¹, 1.8 km/s, 3.4 ps, 1.5%; branch 2 at q = (0, 1/9, 1/11), ×6, 19 cm⁻¹, 1.8 km/s, 3.5 ps, 1.4%. The modes nearest Γ also stand for the longer waves that the mesh misses, so their shares, and those of the lowest frequencies, depend on the mesh. The four-phonon rates are sampled at random, so the lifetime and share of a mode that is scattered mostly that way can be far off.", "It would be 29% higher without four-phonon scattering, the same with one isotope of each element, and the same by relaxation times. Tunnelling between modes gives 62% of it, or 0.41 W/(m K), which is left out of the shares of the heat above. Our own correction for the longest sound waves, which phono3py's mesh samples poorly, gives 4% of the conductivity. In grains of 100 nm, whose walls scatter every phonon, it is 0.66 W/(m K), or 99% as much. That includes 0.41 W/(m K) of tunnelling, which was calculated again with the walls' scattering added to the modes' widths. Of the heat in those grains, tunnelling aside, half is carried below 72 cm⁻¹ and nine tenths below 406, and the lowest three branches carry 49%. With tunnelling, the conductivity within such a grain is 0.69 W/(m K) along a, 0.69 along b and 0.60 along c. Tunnelling isn't calculated again for the mean values without four-phonon scattering and with one isotope of each element, but is held at 0.41 W/(m K).", "By the fitted force constants, the lowest optical mode at Γ is 71 cm⁻¹, moving the atoms mostly along c, with 60% of its kinetic energy on In and 30% on F (15% on F1 and 15% on F2); and the lowest mode of the waves that double the cell, at L, is 43 cm⁻¹, with 55% of its kinetic energy on In and 41% on Ba. A mode can be low because its atoms are heavy, so these shares needn't show which atom is held most loosely.", "At 600 K its phonons are strongly damped. Heat then also shifts their frequencies, which is left out, and can change the value by a third or more.", "A separate calculation of its harmonic spectrum, by frozen waves, found no imaginary mode at its own wavevectors."]}, "run_times": {"this_property": ["Drawing of randomly displaced supercells: 1 s on 4 vCPUs (AMD EPYC).", "r²SCAN single point, 142 runs: from 9 s (27 atoms, 12 k-points) to 25 s (45 atoms, 9 k-points) on 4 vCPUs (AMD EPYC), summing to 37 min.", "r²SCAN single point, 20 runs (45 atoms, 12 k-points): 8 to 16 s each on 16 vCPUs (AMD EPYC), summing to 3.5 min.", "r²SCAN DFPT permittivity and Born charges with their ground state (9 atoms, 80 k-points, further k-points of its own for the field's response): 19 s on 4 vCPUs (AMD EPYC).", "phono3py and FourPhonon, phonon Boltzmann transport with three-phonon scattering and randomly sampled four-phonon processes, after a fit of force constants to given forces (9 atoms, 891 three-phonon q-points): 3.0 min on 16 vCPUs (AMD EPYC).", "Together these used 4.3 vCPU-hours."]}}